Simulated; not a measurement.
{"formula": "Zr2Ti4Co3N3", "space_group": "C2/c", "property": "electric field gradients and quadrupole couplings", "method": {"name": "r²SCAN", "program": "dft", "known_error": "In our tests on 74 crystals, none a known magnet or with a U, 83 quadrupole couplings lay typically 10% from the measured ones, but small ones can be far off, and in four salts with nearly degenerate d orbitals Fe's Mössbauer splittings were mostly 1.6 to 3 times too large."}, "notes": ["The gradients are for atoms at rest. Vzz is the tensor's principal value of largest size. A coupling is the size of eQVzz/h, for the isotope's tabulated quadrupole moment Q (Stone, IAEA, INDC(NDS)-0833, 2021). A site's number counts its element's sites in the structure's order.", "The remaining notes are on the crystal's structure and ground state.", "r²SCAN can give a metal moments that are too large, or that the real one lacks, and can choose the wrong order."], "caution": "Some of these results are doubtful; see the notes after them.", "structure": {"cell": {"a": 8.986, "b": 5.223, "c": 13.112, "beta": 103.48}, "sites": [["Zr", "8f", 0.0418, 0.0834, 0.8792], ["Ti", "8f", 0.1128, 0.4118, 0.0881], ["Ti", "8f", 0.2234, 0.4176, 0.4117], ["Co", "4e", 0, 0.4204, 0.25], ["Co", "8f", 0.2471, 0.1635, 0.25], ["N", "4c", 0.25, 0.25, 0], ["N", "8f", 0.0836, 0.2514, 0.4996]], "relaxed_in": "r²SCAN", "starting_structure": "a calculated one from the Open Quantum Materials Database"}, "values": {"sites": {"Zr": {"Vzz_1e21_V_per_m2": 2.74, "asymmetry": 0.41, "isotope": "91Zr", "quadrupole_coupling_size_MHz": 11.6, "highest_NQR_line_MHz": 3.39}, "Ti1": {"Vzz_1e21_V_per_m2": -2.17, "asymmetry": 0.14, "isotope": "49Ti", "quadrupole_coupling_size_MHz": 13.0, "highest_NQR_line_MHz": 2.77}, "Ti2": {"Vzz_1e21_V_per_m2": -2.22, "asymmetry": 0.4, "isotope": "49Ti", "quadrupole_coupling_size_MHz": 13.2, "highest_NQR_line_MHz": 2.79}, "Co1": {"Vzz_1e21_V_per_m2": -2.71, "asymmetry": 0.5, "Vzz_axis": "at 54° to its shortest bond (to Ti)", "isotope": "59Co", "quadrupole_coupling_size_MHz": 27.5, "highest_NQR_line_MHz": 5.74}, "Co2": {"Vzz_1e21_V_per_m2": -3.64, "asymmetry": 0.49, "isotope": "59Co", "quadrupole_coupling_size_MHz": 37.0, "highest_NQR_line_MHz": 7.73}, "N1": {"Vzz_1e21_V_per_m2": 1.16, "asymmetry": 0.44, "isotope": "14N", "quadrupole_coupling_size_MHz": 0.575, "highest_NQR_line_MHz": 0.495}, "N2": {"Vzz_1e21_V_per_m2": -1.08, "asymmetry": 0.34, "isotope": "14N", "quadrupole_coupling_size_MHz": 0.534, "highest_NQR_line_MHz": 0.446}}}, "ground_state": {"method": "r²SCAN", "program": "dft", "energy_above_hull_meV_per_atom": 87, "magnetic_order": "antiferromagnetic", "kind_of_order_is_decided_in_this_method": false}, "notes_on_the_results": {"notes": ["By Löwdin's projections, Co1's d orbitals hold 7.76 electrons, and dxy + dx²−y² − (dxz + dyz)/2 − dz² is +0.06, with z along the axis of Vzz; Co2's d orbitals hold 7.81 electrons, and dxy + dx²−y² − (dxz + dyz)/2 − dz² is +0.04, with z along the axis of Vzz. These counts move charge from anions to cations, so they compare only between sites with like neighbours, and to about 0.03 electron. A positive imbalance makes Vzz more positive, but uneven p orbitals, which aren't counted, often outweigh it.", "At Zr, Ti1, Ti2, N1 and N2, a coarser mesh of k-points may change the gradient by up to a quarter, or by 0.04 × 10²¹ V/m² where it is small.", "The gradients are those of the magnetic state, whose order, uneven filling of the orbitals or slight distortion can give a site a gradient or an asymmetry that the structure's symmetry forbids. Where it makes a site's atoms differ, the largest is given. Vzz runs from −3.64 to −2.70 at Co2, from +2.47 to +2.74 at Zr, from −2.17 to −2.10 at Ti1, from +1.01 to +1.16 at N1 and from −1.08 to −0.65 at N2. An NQR line leaves out the hyperfine field of that order, which would split it.", "The remaining notes are on the crystal's structure and ground state.", "The magnetic order is undecided, since the lowest states are too close to rank with confidence.", "In its magnetic order, a distortion strains the crystal by up to 0.7%, which is averaged out in the structure that is given."]}, "run_times": {"this_property": ["r²SCAN single point with electric field gradients, 2 runs (24 atoms, spin-polarised): 12 min (320 k-points) and 59 min (672 k-points) on 16 vCPUs (Intel Xeon).", "r²SCAN single point (24 atoms, 300 k-points, spin-polarised): 14 min on 16 vCPUs (Intel Xeon).", "Together these used 23 vCPU-hours."]}}